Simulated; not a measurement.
{"formula": "Ca3Ni6Sn5", "space_group": "Immm", "property": "electric field gradients and quadrupole couplings", "method": {"name": "r²SCAN", "program": "our DFT code", "known_error": "In our tests on 74 crystals, 83 quadrupole couplings of various elements lay typically 10% from the measured ones, and within 25% four times in five, though small ones can be far off."}, "notes": ["The gradients are for atoms at rest. Vzz is the tensor's principal value of largest size. A coupling is the size of eQVzz/h, for the isotope's tabulated quadrupole moment Q (Stone, IAEA, INDC(NDS)-0833, 2021). A site's number counts its element's sites in the structure's order.", "Spin–orbit coupling is left out, which can move the gradients at and beside Sn. In our tests it moved some heavy elements' by next to nothing, and Bi's in Bi₂Se₃ by over half."], "caution": "Some of these results are doubtful; see the notes after them.", "structure": {"cell": {"a": 4.292, "b": 9.872, "c": 12.34}, "sites": [["Ca", "2a", 0, 0, 0], ["Ca", "4i", 0, 0, 0.3088], ["Ni", "4h", 0, 0.1818, 0.5], ["Ni", "8l", 0, 0.2809, 0.1095], ["Sn", "2d", 0.5, 0, 0.5], ["Sn", "8l", 0, 0.3314, 0.3273]], "relaxed_in": "r²SCAN", "starting_structure": "a guess, made by putting other elements into another crystal's structure, and relaxing or resizing it with learned potentials"}, "values": {"sites": {"Ca1": {"Vzz_1e21_V_per_m2": 2.81, "asymmetry": 0.81, "Vzz_axis": "along a", "isotope": "43Ca", "quadrupole_coupling_size_MHz": 2.77, "highest_NQR_line_MHz": 0.552}, "Ca2": {"Vzz_1e21_V_per_m2": -0.34, "asymmetry": 0.23, "Vzz_axis": "along b (towards a neighbouring Sn)", "isotope": "43Ca", "quadrupole_coupling_size_MHz": 0.336, "highest_NQR_line_MHz": 0.072}, "Ni1": {"Vzz_1e21_V_per_m2": 2.27, "asymmetry": 0.82, "isotope": "61Ni", "quadrupole_coupling_size_MHz": 8.89, "highest_NQR_line_MHz": 4.91}, "Ni2": {"Vzz_1e21_V_per_m2": -2.06, "asymmetry": 0.46, "isotope": "61Ni", "quadrupole_coupling_size_MHz": 8.08, "highest_NQR_line_MHz": 4.18}, "Sn1": {"Vzz_1e21_V_per_m2": -8.89, "asymmetry": 0.87}, "Sn2": {"Vzz_1e21_V_per_m2": 18.9, "asymmetry": 0.07}}}, "ground_state": {"method": "r²SCAN", "program": "our DFT code", "energy_above_hull_meV_per_atom": 9, "magnetic_order": "none"}, "notes_on_the_results": {"notes": ["The gradient at Ni1 and Ni2 is less sure than the known error says. In our repeats of gradients over 0.3 × 10²¹ V/m² that passed our other checks, our DFT code's and VASP's sizes differed by over a quarter at 17 of 48 sites of Ni and 12 of 44 of Ir, against 4% of all others.", "At Ni1, Ni2, Sn1 and Sn2, a coarser mesh of k-points may change the gradient by up to a quarter, or by 0.04 × 10²¹ V/m² where it is small.", "Where the asymmetry is near 1, Vzz's sign and axis say little."]}, "run_times": {"this_property": ["Our DFT code, r²SCAN single point with electric field gradients, 2 runs (14 atoms): 15 s (375 k-points) and 25 s (768 k-points) on 16 vCPUs (AMD EPYC)."]}}